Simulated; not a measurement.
{"formula": "Fe3CuAl4", "space_group": "P4/mmm", "property": "optical response and colour of a metal", "method": {"name": "r²SCAN", "program": "dft", "known_error": "In our tests on 21 metals, its reflectance near 633 nm missed the measured one by 4 percentage points in the median, but by 19 to 28 in copper, TiN and AuAl₂, and in an earlier test by 38 in VN."}, "notes": ["The spectrum is that of independent particles, without local fields or spin–orbit coupling. The free electrons' damping isn't calculated, but taken as 0.1 eV. The transitions between bands are smeared by 0.1 eV, and their lifetimes, which would smooth peaks and dips, are left out.", "A reflectance is a flat surface's at normal incidence, and the colour is that of its mirror reflection in daylight. They and ε are means over polarisations. The film is free-standing and has that mean ε, and the sunlight is AM1.5G. The sphere is far smaller than the wavelength, and a value for a range is a mean over photon energy.", "These are the figures of the magnetic order that is given, and can change much with that order. The plasma energy and colour can be far off if the moments are false.", "The lowest plasmon is taken as the first energy at which ε₁ rises through zero with an ε₂ under 2, or under 5 if that zero is sharp. The strongest peak of energy loss can lie far higher. Over 8 eV ε₁ often grazes zero, so the plasmon can be many eV wide, and another zero could have counted. Its energy hasn't been tested against measurement.", "The remaining notes are on the crystal's structure and ground state.", "r²SCAN puts the magnetic metals Cr, Fe and Co too low in energy beside many of their compounds, so one that has been made can seem unstable, most of all where that element is among its competing phases.", "r²SCAN can give a metal moments that are too large, or that the real one lacks, and can choose the wrong order."], "caution": "The crystal's structure or ground state is in some doubt; see the notes after the results.", "values": {"unscreened_plasma_energy_of_free_electrons_eV": 3.28, "least_unscreened_plasma_energy_over_polarisations_eV": 2.09, "polarisation_of_plasmon_and_onset": "across c", "lowest_plasmon_eV": 18.65, "interband_onset_eV": null, "reflectance_percent": {"450 nm": 46, "550 nm": 53, "633 nm": 54, "650 nm": 55}, "permittivity_at_633_nm": {"ε1": -1.2, "ε2": 19}, "interband_ε2": {"0.5 eV": 72, "0.75 eV": 52, "1 eV": 37, "1.25 eV": 23, "1.5 eV": 22, "2 eV": 18, "3 eV": 11, "5 eV": 11}, "plasmonic_quality_−ε1/ε2_at_633_nm": 0.06, "colour_CIELAB": {"L*": 77, "a*": 0, "b*": 6, "C*": 6}, "sunlight_absorbed_by_an_opaque_piece_percent": 44, "daylight_through_a_10_nm_film_percent": 27, "width_of_hyperbolic_range_eV": 0.0, "absorption_of_a_small_sphere_in_water_um2_per_um3": {"400 to 700 nm": 17, "700 to 1350 nm": 5.6}, "mean_interband_ε2_from_800_to_2500_nm": 38}, "structure": {"cell": {"a": 2.983, "c": 11.169}, "sites": [["Fe", "1a", 0, 0, 0], ["Fe", "2g", 0, 0, 0.2447], ["Cu", "1b", 0, 0, 0.5], ["Al", "2h", 0.5, 0.5, 0.125], ["Al", "2h", 0.5, 0.5, 0.3672]], "relaxed_in": "r²SCAN", "starting_structure": "a calculated one from the Alexandria database"}, "ground_state": {"method": "r²SCAN", "program": "dft", "energy_above_hull_meV_per_atom": 44, "magnetic_order": "antiferromagnetic"}, "notes_on_the_results": {"notes": ["The DFT code found the electrons' ground state again for the spectrum, with its own PAW datasets, at the structure that an earlier build had relaxed. The spectrum's ε₁ includes, at each photon energy, the part from the empty bands above those that are summed, and from the atoms' cores where their datasets allow that.", "The free electrons' plasma energy is 3.28 eV (3.7 across c and 2.1 along c). The plasmon is given for light polarised across c, where the crystal conducts best. That polarisation's ε₁ first rises through zero at 1.18 eV, but with an ε₂ of 19 that is too damped to count as a plasmon. The lowest zero that is sharp, or has little loss, is the plasmon at 18.65 eV.", "For light polarised across c, the ε₂ of the transitions between bands is already over 1 at 0.3 eV, the lowest energy that is looked at, so no onset is given. A clear window, in which it stays under 1 just above the plasmon, is looked for only where the plasmon lies under 5 eV.", "The absorption of a small sphere of it in water has no strong, clear peak between 0.5 and 5 eV, but rises to 45 μm² per μm³ by 5 eV. The sphere's plasmon needs ε₁ near −3.5 and a small ε₂.", "From 1.19 eV to 2.10 eV, ε₁ is negative for one polarisation and positive for another, and that is the widest of several such stretches. But to count as hyperbolic it has to be larger in size than ε₂ in both, and no such range is 0.05 eV wide. Within that stretch it comes nearest at 1.56 eV, where ε is 5.0 + 22i across c and −6.4 + 23i along c.", "The remaining notes are on the crystal's structure and ground state.", "Another structure of this formula, one from Alexandria in space group P4/mmm too, with much the same sites but 2% larger in volume, lies 16 meV per atom below the crystal."]}, "run_times": {"this_property": ["r²SCAN single point with independent-particle optics (16 atoms, 432 k-points, 97 empty bands, k·p interpolation between the k-points, spin-polarised): 50 s on 16 vCPUs (Intel Xeon)."]}}